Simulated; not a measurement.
{"material": "amorphous As₂₉Si₂₂Ge₁₉Se₃₀", "nominal_atomic_percent": {"As": 29.0, "Ge": 19.0, "Se": 30.0, "Si": 22.0}, "how_its_cells_were_made": "A learned potential (a NEP) cooled 6 melts of about 99 atoms (starting temperature 1200 K) at 0.7 K/ps, under 0.3 GPa, and another, PET-MAD, annealed them. VASP, in r²SCAN+rVV10 without spin, then relaxed each glass's atoms and volume at 0 K. The melts were cooled under a load, which was chosen to bring six trial glasses near their measured densities. So fast a quench leaves more disorder than a real glass has, and the composition may really crystallise or unmix.", "cell": "Number 2 of 6. One cell's values scatter about the glass's.", "atoms_in_the_cell": {"As": 28, "Ge": 19, "Se": 29, "Si": 22}, "structure": {"method": "A learned potential's quench, last relaxed in r²SCAN+rVV10 by our DFT code.", "cubic_cell_side_angstrom": 13.583, "positions_angstrom": {"As": [[10.63, 13.34, 10.34], [7.32, 2.16, 8.86], [7.45, 13.57, 13.05], [11.46, 2.25, 2.95], [4.54, 8.36, 1.27], [8.47, 4.88, 7.42], [5.78, 1.08, 10.47], [3.68, 1.79, 9.33], [11.03, 2.45, 7.22], [6.29, 12.51, 6.39], [12.82, 12.36, 7.38], [0.43, 12.72, 3.71], [1.34, 1.63, 7.25], [12.97, 2.24, 5.69], [3.98, 7.97, 8.42], [7.53, 8.74, 8.08], [7.44, 2.31, 4.56], [4.2, 5.2, 0.25], [0.68, 7.18, 1.16], [12.73, 10.72, 2.91], [6.61, 11.36, 0.11], [10.23, 12.86, 4.77], [12.59, 0.09, 0.1], [11.25, 6.43, 12.78], [4.7, 4.54, 6.67], [2.41, 11.66, 7.18], [3.35, 1.23, 4.78], [4.53, 12.49, 8.14]], "Ge": [[9.23, 1.17, 6.03], [4.15, 11.61, 13.14], [9.2, 12.17, 8.75], [2.52, 4.93, 12.17], [3.76, 0.46, 2.39], [2.93, 9.25, 6.32], [4.66, 7.38, 12.46], [8.74, 10.04, 9.9], [10.49, 3.11, 13.16], [3.67, 4.21, 10.09], [10.81, 9.72, 11.31], [1.5, 7.14, 6.26], [3.25, 10.38, 1.56], [8.33, 7.27, 3.23], [5.24, 2.34, 7.57], [5.1, 10.28, 9.57], [12.51, 7.83, 10.85], [0.94, 9.58, 1.59], [1.94, 4.22, 6.55]], "Se": [[12.19, 11.5, 10.48], [7.85, 7.71, 0.9], [1.32, 2.62, 2.05], [11.31, 6.4, 9.22], [0.39, 8.44, 8.39], [11.15, 9.45, 6.8], [6.47, 5.95, 3.96], [7.91, 6.13, 11.02], [2.66, 5.65, 3.69], [8.45, 9.32, 4.37], [4.83, 9.35, 4.84], [3.6, 0.36, 12.83], [0.32, 10.41, 13.0], [0.39, 3.75, 12.1], [8.67, 0.26, 1.58], [13.04, 7.22, 4.9], [3.25, 10.65, 11.17], [9.85, 6.25, 6.04], [5.23, 2.36, 1.94], [6.85, 10.2, 11.42], [10.2, 10.5, 0.01], [2.1, 7.28, 11.61], [10.49, 6.32, 2.81], [5.79, 12.5, 2.89], [1.51, 4.86, 8.96], [10.22, 3.17, 10.81], [0.18, 1.68, 9.41], [5.97, 3.01, 11.94], [8.55, 4.15, 0.53]], "Si": [[5.54, 1.42, 13.52], [9.51, 6.17, 0.76], [12.42, 4.51, 13.58], [11.94, 0.65, 8.55], [7.33, 6.47, 8.82], [0.42, 6.04, 3.23], [10.63, 1.19, 0.91], [7.83, 0.17, 7.7], [10.13, 5.46, 10.88], [4.11, 11.15, 3.64], [5.57, 1.05, 5.61], [2.97, 6.67, 1.61], [13.35, 0.96, 2.18], [2.68, 12.54, 4.98], [10.62, 11.67, 6.87], [13.03, 4.01, 2.25], [6.9, 4.43, 5.64], [2.0, 7.16, 9.27], [5.03, 5.84, 8.65], [12.22, 11.39, 0.6], [9.18, 8.41, 6.38], [12.47, 13.52, 5.37]]}}, "density": {"method": "The volume that VASP's r²SCAN+rVV10 gave after the learned potential's quench.", "known_error": "It was about 4% under the measured density in 32 chalcogenide glasses and films.", "g_per_cm3": 4.23}, "thermal_conductivity": {"method": "Calculated by the harmonic theory of Allen and Feldman, in r²SCAN+rVV10 without spin, by our plane-wave PAW DFT code. That relaxed the cell's atoms again at its volume, to 0.003 eV/Å, and found its force constants by perturbation theory, at 300 eV and Γ. They were interpolated to 4×4×4 wavevectors, with the long-ranged forces of the Born charges. A mode's diffusivity sums its couplings to the others by the heat flux, and we gave that sum's delta function a Gaussian's standard deviation of 0.54 meV, which is four spacings of the lower half of the modes. The modes have Bose–Einstein statistics, and the structure is frozen at every temperature. Anharmonicity, the long free paths of sound waves, any electrons' heat and a film's interfaces are left out.", "known_error": "It usually reads low, and it failed its check on changes. For about 35 chalcogenide glasses and films at room temperature, it gave a median of about 0.75 of the measured value, and 0.6 to 1.15 for eight in ten. Most bulk selenides read about 0.7, as did Ge₂Sb₂Te₅, the best-measured film, while one laboratory's films and two Te-rich glasses mostly read high. It followed the changes among bulk Ge–Ga–Se glasses, but among like tellurides it did worse than assuming none. Other temperatures are unchecked, and many such glasses soften or crystallise below 600 K.", "at_300_k_w_per_m_k": 0.204, "along_x_y_and_z_at_300_k_w_per_m_k": [0.184, 0.203, 0.226], "by_temperature_w_per_m_k": {"100 K": 0.178, "150 K": 0.192, "200 K": 0.199, "250 K": 0.202, "300 K": 0.204, "400 K": 0.206, "500 K": 0.207, "600 K": 0.208}}, "dielectric_response": {"method": "Perturbation theory in r²SCAN+rVV10 by our DFT code, on one shifted k-point, with the ions' part from the harmonic modes at Γ. One soft mode can dominate that part in a cell.", "known_error": "These weren't checked against measurements, and defect levels in a quenched cell's gap can inflate them. In 99 chalcogenide cells the electronic constant was a median 6% above that of a method in VASP, and the static one 9%. In this cell, the program warned that the k-points may be too few for this response.", "electronic_dielectric_constant": 11.6, "static_dielectric_constant": 18.4, "mean_born_charges_e": {"As": -0.67, "Ge": 1.53, "Se": -1.68, "Si": 1.75}}, "run_times": ["r²SCAN+rVV10 relaxation, perturbation theory with a field and Allen–Feldman sums in our DFT code (98 atoms): 800 s on 16 vCPUs (AMD EPYC)."]}